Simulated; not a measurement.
{"formula": "Ti2Rh2In3", "space_group": "R-3m", "property": "relaxed structure and formation energy", "method": {"name": "r²SCAN", "program": "dft", "known_error": "On alloys and other crystals with few anions or none in our tests, it missed measured formation enthalpies by 0.05 eV per atom and volumes by 1.5% on average. Its competing phases and elements may have used any of our builds. Put on one zero, their energies agreed within 0.13 meV per atom in nine of ten, but about one magnetic run in fifty ended in another state."}, "notes": ["A learned potential took the relaxation's first steps, and DFT finished it. No distortion of lower symmetry was looked for, except any that an order of spins or orbitals brings, so the crystal may be unstable against one.", "The hull is built from a list of measured and predicted phases of these elements, in the same method. Most of those were relaxed by a learned potential and then loosely by DFT, which in a few left the potential's cell as it was.", "In our tests the cohesive energies of 22 transition metals missed by 0.4 eV per atom on average, and a compound carries its elements' errors in proportion.", "The states at the Fermi level are averaged over about 0.1 eV.", "A label such as In1 counts that element's sites, in the structure's order.", "The formation energy is relative to ω-Ti (lower in r²SCAN than its usual form), fcc Rh and tetragonal In.", "Our list of phases has no other structure of this formula, so none was compared."], "values": {"formation_energy_eV_per_atom": -0.508, "energy_above_hull_meV_per_atom": 63, "cohesive_energy_eV_per_atom": 4.43, "band_gap_eV": 0.0, "states_at_fermi_level_per_eV_per_atom": 0.49, "unenhanced_sommerfeld_coefficient_mJ_per_K2_per_mol_of_atoms": 1.16, "density_g_per_cm3": 8.4, "volume_Å3_per_atom": 18.24, "magnetic_order": "none", "dimensions_of_bonding": 3, "is_polar": false, "nearest_neighbours_Å": {"Ti–Rh": 2.62, "Ti–In": 2.82, "Rh–In": 2.85}, "neighbours": {"Ti": "4 Rh (3 at 2.62 and 1 at 2.67 Å), 6 In (3 at 2.82 and 3 at 3.17 Å) and 3 Ti at 3.44 Å", "Rh": "4 Ti (3 at 2.62 and 1 at 2.67 Å) and 7 In (1 at 2.85, 3 at 2.95 and 3 at 3.01 Å)", "In1": "6 Ti at 2.82 Å, 2 In at 2.97 Å and 6 Rh at 3.01 Å", "In2": "4 Rh (1 at 2.85 and 3 at 2.95 Å), 4 In (3 at 2.95 and 1 at 2.97 Å) and 3 Ti at 3.17 Å"}, "lowest_mixture_of_other_formulas": [{"formula": "Ti2Rh3In2", "space_group": "R-3m", "share_of_atoms": 0.667, "formation_energy_eV_per_atom": -0.731, "structure_is_from": "Alexandria"}, {"formula": "Ti2In5", "space_group": "P4/mbm", "share_of_atoms": 0.333, "formation_energy_eV_per_atom": -0.251, "structure_is_from": "the Materials Project"}], "energy_above_that_mixture_meV_per_atom": 63}, "structure": {"cell": {"a": 4.476, "c": 22.079}, "sites": [["Ti", "6c", 0, 0, 0.3847], ["Rh", "6c", 0, 0, 0.2636], ["In", "3a", 0, 0, 0], ["In", "6c", 0, 0, 0.1345]], "relaxed_in": "r²SCAN", "before_relaxation": {"source": "a calculated one from the Alexandria database", "space_group": "R-3m", "cell": {"a": 4.502, "c": 22.29}, "sites": [["Ti", "6c", 0, 0, 0.3849], ["Rh", "6c", 0, 0, 0.2637], ["In", "3a", 0, 0, 0], ["In", "6c", 0, 0, 0.1342]]}}, "notes_on_the_results": {"notes": ["No lower state came from starting with parallel or opposed spins."]}, "run_times": {"relaxation_and_ground_state": ["The learned potential PET-MAD, first guess at the structure, which DFT may not use (7 atoms): 10 s on 4 vCPUs (Intel Xeon).", "r²SCAN single point, 9 runs: from 7 s (7 atoms, 256 k-points, light settings) to 24 s (14 atoms, 128 k-points, spin-polarised, light settings) on 4 vCPUs (AMD EPYC), summing to 2.0 min.", "r²SCAN single point, 2 runs (14 atoms, 128 k-points, spin-polarised, light settings): 13 to 14 s each on 16 vCPUs (AMD EPYC).", "r²SCAN relaxation (7 atoms, 338 k-points, 6 steps): 25 s on 4 vCPUs (AMD EPYC).", "r²SCAN single point with band energies (7 atoms, 392 k-points, bands at 180 k-points): 18 s on 4 vCPUs (AMD EPYC).", "Together these used 19 vCPU-minutes."]}}